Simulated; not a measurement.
{"formula": "LaTaO4", "space_group": "Cmc2_1", "property": "Seebeck coefficient against doping and temperature", "of": {"carriers": "electrons"}, "method": {"name": "Boltzmann equation at a constant relaxation time, on r²SCAN's bands with spin–orbit coupling", "program": "The DFT code and BoltzTraP2 26.3.1", "known_error": "In our only tests with gaps over 1 eV in r²SCAN, on three oxides and TiCoSb, whose gaps reach 2.2 eV, it fell short of all 14 measured coefficients, typically by a third."}, "notes": ["BoltzTraP2 interpolated the bands from 272 k-points that symmetry leaves distinct, and misses further points near the edges by about 1 meV.", "Each mass is that of one parabolic band with as many electrons and the same conductivity or Seebeck coefficient.", "The values without an axis are for grains of all orientations side by side.", "While one sign of carrier conducts, the coefficient depends on how the relaxation time changes with energy, and not on its length. The second set of values has scattering in proportion to the density of states, which in doped crystals missed measurements by more, nearly always falling short, and sometimes had the wrong sign.", "Doping only moves the Fermi level in the static crystal's bands, which is crude at 10²¹ per cm³. Phonon drag and polarons are left out, and whether the crystal can be so doped or so heated isn't calculated.", "The remaining notes are on the crystal's structure and ground state.", "In a wide-gap oxide of Ti, V, Nb, Ta, Mo or W, the gap in r²SCAN is typically 0 to 15% below the measured edge of absorption, by our tests."], "caution": "Some of these results are doubtful; see the notes after them.", "structure": {"cell": {"a": 3.952, "b": 14.714, "c": 5.648}, "sites": [["La", "4a", 0, 0.1712, 0], ["Ta", "4a", 0, 0.4149, 0.047], ["O", "4a", 0, 0.0865, 0.5798], ["O", "4a", 0, 0.301, 0.2534], ["O", "4a", 0, 0.3368, 0.78], ["O", "4a", 0, 0.4693, 0.3898]], "relaxed_in": "r²SCAN", "starting_structure": "a measured one from the Crystallography Open Database"}, "values": {"net_doping_per_cm3": [1e+18, 1e+19, 1e+20, 1e+21], "seebeck_coefficient_microvolt_per_K": {"300 K": [-570, -374, -196, -89], "600 K": [-700, -502, -310, -143], "900 K": [-759, -561, -365, -179]}, "seebeck_coefficient_with_scattering_by_density_of_states_microvolt_per_K": {"300 K": [-492, -297, -118, -56], "600 K": [-607, -409, -221, -103], "900 K": [-688, -490, -298, -147]}, "seebeck_coefficient_by_axis_microvolt_per_K": {"a": {"300 K": [-590, -394, -218, -104], "600 K": [-727, -529, -336, -159], "900 K": [-781, -583, -385, -194]}, "b": {"300 K": [-554, -357, -175, -41], "600 K": [-645, -447, -252, -72], "900 K": [-686, -488, -290, -97]}, "c": {"300 K": [-536, -340, -158, -57], "600 K": [-644, -446, -254, -96], "900 K": [-698, -500, -304, -123]}}, "conductivity_over_relaxation_time_1e18_per_ohm_m_s": {"300 K": [0.017, 0.17, 1.6, 15], "600 K": [0.016, 0.16, 1.6, 15], "900 K": [0.015, 0.15, 1.5, 14]}, "conductivity_over_relaxation_time_by_axis_1e18_per_ohm_m_s": {"a": {"300 K": [0.028, 0.28, 2.9, 34], "600 K": [0.032, 0.32, 3.2, 35], "900 K": [0.034, 0.34, 3.4, 36]}, "b": {"300 K": [0.012, 0.11, 1.1, 6.4], "600 K": [0.0081, 0.081, 0.77, 4.9], "900 K": [0.0057, 0.057, 0.55, 3.9]}, "c": {"300 K": [0.011, 0.11, 0.99, 5.2], "600 K": [0.0073, 0.072, 0.68, 4.5], "900 K": [0.0053, 0.053, 0.51, 3.8]}}, "fermi_level_above_the_conduction_band_bottom_eV": {"300 K": [-0.1, -0.04, 0.03, 0.16], "600 K": [-0.27, -0.15, -0.03, 0.14], "900 K": [-0.47, -0.29, -0.11, 0.11]}, "conductivity_mass_in_electron_masses": {"300 K": [1.7, 1.7, 1.7, 1.9], "600 K": [1.8, 1.8, 1.8, 1.9], "900 K": [1.9, 1.9, 1.9, 1.9]}, "seebeck_mass_in_electron_masses": {"300 K": [1.8, 1.8, 2.0, 3.1], "600 K": [2.5, 2.5, 2.6, 2.8], "900 K": [2.6, 2.6, 2.6, 2.7]}, "highest_power_factor_over_relaxation_time_1e10_W_per_m_K2_s": {"300 K": 12, "600 K": 30, "900 K": 46}, "doping_at_that_power_factor_per_cm3": {"300 K": 8e+20, "600 K": 1e+21, "900 K": 1e+21}, "seebeck_coefficient_at_that_power_factor_microvolt_per_K": {"300 K": -99, "600 K": -143, "900 K": -179}, "with_a_coefficient_of_at_least_100_microvolt_per_K": {"highest_power_factor_over_relaxation_time_1e10_W_per_m_K2_s": {"300 K": 12}, "doping_at_that_power_factor_per_cm3": {"300 K": 8e+20}, "seebeck_coefficient_at_that_power_factor_microvolt_per_K": {"300 K": -100}}, "gap_of_these_bands_eV": 3.81}, "ground_state": {"method": "r²SCAN", "program": "dft", "energy_above_hull_meV_per_atom": 0, "magnetic_order": "none"}, "notes_on_the_results": {"notes": ["The bands have a gap of 3.81 eV, against a gap of 3.88 eV without spin–orbit coupling. r²SCAN puts empty f bands too low and filled ones too high, so these results would be unreliable if the narrow f bands of La lay near a band edge, which this calculation doesn't tell.", "Within 0.3 eV of their bottom, the conduction bands have minima at Γ (one valley) and at the zone-boundary point k = (0, 1, 0.5) (one valley, 0.14 eV higher). Here k is in the reciprocal axes of the conventional cell. Valleys with a barrier of under 15 meV between them count as one.", "The highest power factor is sought among the dopings of 10¹⁷ to 10²¹ per cm³ that give the coefficient the carriers' own sign, and leave the Fermi level within 0.5 eV of the gap. At 600 and 900 K it is still rising at one of those limits. At 300 K its coefficient is under 100 μV/K in size, so the carriers' own conduction of heat would leave a poor thermoelectric."]}, "run_times": {"this_property": ["r²SCAN+SOC single point with band energies, 3 runs (12 atoms, 48 k-points): from 25 s (bands at 51 k-points) to 90 s (bands at 219 k-points) on 16 vCPUs (AMD EPYC), summing to 2.6 min.", "BoltzTraP2, band interpolation and Boltzmann transport (12 atoms, 28 bands, 272 irreducible k-points): 10 s on 4 vCPUs (Intel Xeon).", "BoltzTraP2, band interpolation and search for valleys (12 atoms, 28 bands, 272 irreducible k-points): 4 s on 4 vCPUs (Intel Xeon).", "Together these used 42 vCPU-minutes."]}}